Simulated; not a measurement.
{"series": "Crystals of Zn with 2 ligands bound by 1 C, 1 ligand bound by 2 N", "what_changes": "the ligands, or the crystal's form", "about": "These values are gathered from the members' own records, and the series may have further members that aren't given here. A pair of members is compared in the methods that have both. The methods disagree on it if two put it in opposite orders, each by more than any stated margin, and it's otherwise too close to tell if one is within that margin. Signs are counted likewise. A percentage is null where the mean size is within the margin. Agreement between methods doesn't show that they're right.", "quantities": [{"quantity": "the static energy of sublimation, in kJ/mol", "methods_and_checks": ["Plane-wave PAW DFT in VASP 6.6.1, at 520 eV, without spin–orbit coupling. rev-vdW-DF2 relaxed the crystal, with its cell and in its starting symmetry unless a mode at Γ proved clearly unstable, and the free molecule. r²SCAN-D4, r²SCAN+rVV10 and, in all but the dearest crystals, PBE0-D4 are single points on those structures. The compound is taken to stay this crystal and to evaporate whole: melting, other crystal forms, the loss of a ligand and decomposition weren't calculated, so a value doesn't show that it can be sublimed. In a check against measurements, rev-vdW-DF2 met our marks for enthalpies and temperatures, but missed our mark for changes between like compounds. They're mostly halides, carbonyls, cyclopentadienyls and β-diketonates, with no amide or alkoxide. Some vibrations, single points and gases' shapes were redone after its first scores. On 69 measured crystals the enthalpy's mean error was 13% in rev-vdW-DF2, 13% in r²SCAN-D4, 19% in r²SCAN+rVV10 and 11% in PBE0-D4, with biases of +8%, +3%, +17% and +3%. Part of that is the measurements', as two of one compound differ by 13% on average, in the 39 that have several. In rev-vdW-DF2 the change between 92 like pairs was off by 14 kJ/mol (81% of its mean size), with the right sign in 40 of the 53 changes of 10 kJ/mol or more. On 29, the kelvins at which a measured pressure is reached were off by 8%, 12%, 8% and 12%, in that order of methods, and the pressures by a mean 1.0, 1.6, 1.0 and 1.7 powers of ten. For the 16 metal-organics, hypothetical packings included, log10 of the calculated pressure over the measured one averaged +1.2, +1.9, +0.1 and +2.4, and 9 M(acac)3's entropies of sublimation were 12 to 20% too high, which r²SCAN+rVV10's high enthalpies offset. Hypothetical packings were off by 24% in 25 enthalpies and 15% in 6 temperatures, in rev-vdW-DF2. The worst temperature, ZrBr4's, was off by -44%."], "members": [{"member": "Zn(tmeda)(C4H7)2 (tmeda is CN(C)CCN(C)C; C4H7 is [CH-]=C(C)C) in P2_1/c, COD 4110526", "rev-vdW-DF2": 122.4, "r²SCAN-D4": 114.0, "r²SCAN+rVV10": 129.2, "PBE0-D4": 104.9}, {"member": "Zn(tmeda)(C4H9)2 (tmeda is CN(C)CCN(C)C; C4H9 is C[CH-]CC) in C2/c, COD 4067294", "rev-vdW-DF2": 121.2, "r²SCAN-D4": 112.7, "r²SCAN+rVV10": 129.9, "PBE0-D4": 100.5}], "agreement": {"margin": 2.0, "all methods": {"on_each_member's_sign": {"agree": 2, "disagree": 0}, "on_each_pair's_order": {"agree": 0, "disagree": 0, "too_close_to_tell": 1}}, "r²SCAN-D4 against rev-vdW-DF2": {"on_each_member's_sign": {"agree": 2, "disagree": 0}, "on_each_pair's_order": {"agree": 0, "disagree": 0, "too_close_to_tell": 1}, "mean_difference": -8.45, "mean_absolute_difference_as_percent_of_the_mean_size": 6.9, "mean_absolute_difference_in_changes_between_members_as_percent_of_their_mean_size": null}, "r²SCAN+rVV10 against rev-vdW-DF2": {"on_each_member's_sign": {"agree": 2, "disagree": 0}, "on_each_pair's_order": {"agree": 0, "disagree": 0, "too_close_to_tell": 1}, "mean_difference": 7.75, "mean_absolute_difference_as_percent_of_the_mean_size": 6.4, "mean_absolute_difference_in_changes_between_members_as_percent_of_their_mean_size": null}, "PBE0-D4 against rev-vdW-DF2": {"on_each_member's_sign": {"agree": 2, "disagree": 0}, "on_each_pair's_order": {"agree": 0, "disagree": 0, "too_close_to_tell": 1}, "mean_difference": -19.1, "mean_absolute_difference_as_percent_of_the_mean_size": 15.7, "mean_absolute_difference_in_changes_between_members_as_percent_of_their_mean_size": null}}}]}